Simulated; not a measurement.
{"material": "amorphous Ge₄₉Te₂₈Se₂₃", "nominal_atomic_percent": {"Ge": 49.0, "Se": 23.0, "Te": 28.0}, "how_its_cells_were_made": "A learned potential (a NEP) cooled 6 melts of about 100 atoms (starting temperature 1200 K) at 0.7 to 2.1 K/ps, under 0.3 GPa, and another, PET-MAD, annealed them. VASP, in r²SCAN+rVV10 without spin, then relaxed each glass's atoms and volume at 0 K. The melts were cooled under a load, which was chosen to bring six trial glasses near their measured densities. So fast a quench leaves more disorder than a real glass has, and the composition may really crystallise or unmix.", "cell": "Number 2 of 6. One cell's values scatter about the glass's.", "atoms_in_the_cell": {"Ge": 49, "Se": 23, "Te": 28}, "structure": {"method": "A learned potential's quench, last relaxed in r²SCAN+rVV10 by our DFT code.", "cubic_cell_side_angstrom": 14.083, "positions_angstrom": {"Ge": [[9.62, 2.58, 0.58], [12.73, 4.98, 8.49], [3.47, 0.27, 1.86], [3.79, 9.97, 11.13], [2.6, 2.39, 9.1], [13.75, 0.53, 1.4], [4.46, 1.56, 7.46], [1.85, 2.27, 2.99], [4.42, 11.54, 6.74], [2.34, 3.16, 12.79], [7.41, 4.22, 3.91], [0.09, 1.46, 4.68], [12.39, 12.06, 13.17], [4.13, 7.85, 7.89], [0.13, 0.95, 11.64], [11.98, 7.18, 4.89], [10.73, 9.94, 2.31], [13.0, 6.45, 11.87], [6.74, 5.17, 13.94], [8.03, 11.12, 11.72], [9.7, 12.57, 9.17], [12.96, 3.89, 3.58], [0.89, 9.15, 14.05], [6.63, 12.34, 2.34], [5.81, 12.25, 8.68], [10.26, 13.19, 1.56], [5.89, 4.13, 10.66], [0.76, 9.79, 2.51], [13.4, 8.54, 8.67], [8.74, 6.29, 6.26], [9.51, 2.71, 8.12], [3.91, 5.97, 10.69], [1.45, 10.4, 10.13], [7.12, 3.73, 8.51], [13.81, 12.78, 9.42], [10.71, 10.55, 11.97], [9.59, 5.21, 11.44], [8.5, 9.58, 4.95], [1.44, 6.22, 2.55], [3.09, 13.72, 6.56], [6.25, 2.2, 2.79], [12.62, 0.92, 8.61], [4.28, 6.72, 13.53], [6.76, 8.63, 1.34], [10.36, 6.62, 0.51], [6.24, 0.69, 13.61], [0.96, 13.32, 5.33], [10.77, 2.74, 2.91], [6.05, 9.98, 5.39]], "Se": [[5.36, 6.55, 1.71], [0.03, 3.06, 1.47], [12.05, 0.69, 3.57], [12.41, 11.77, 1.49], [13.1, 6.25, 2.64], [2.4, 8.21, 3.33], [7.9, 0.89, 1.49], [8.61, 4.63, 1.54], [11.54, 11.07, 9.57], [4.99, 12.72, 0.47], [4.77, 2.4, 0.82], [6.49, 0.36, 8.07], [5.4, 10.18, 3.06], [11.44, 4.81, 13.2], [3.25, 5.71, 8.25], [1.04, 7.99, 10.43], [8.99, 2.42, 4.55], [1.84, 0.8, 13.47], [8.91, 13.42, 11.22], [5.23, 8.15, 10.13], [5.57, 7.68, 6.01], [0.42, 3.36, 11.26], [9.9, 8.52, 6.63]], "Te": [[13.5, 11.9, 6.87], [4.33, 2.08, 11.18], [8.26, 7.29, 12.86], [8.61, 7.73, 3.16], [7.93, 3.08, 12.1], [0.93, 11.6, 12.93], [2.55, 4.56, 4.16], [10.38, 0.24, 7.19], [5.19, 0.11, 4.09], [5.28, 12.18, 11.26], [7.87, 6.2, 8.8], [2.16, 11.88, 3.48], [11.14, 2.62, 10.16], [2.33, 13.78, 9.2], [8.65, 11.3, 0.36], [3.83, 9.39, 13.73], [0.08, 2.54, 7.1], [11.35, 7.07, 9.75], [2.48, 9.84, 7.37], [12.16, 8.64, 13.31], [5.73, 3.57, 6.27], [12.76, 9.66, 4.2], [7.95, 10.83, 8.31], [9.6, 11.84, 4.13], [14.01, 6.69, 6.67], [10.9, 4.46, 6.58], [1.7, 5.96, 13.97], [11.92, 0.6, 13.39]]}}, "density": {"method": "The volume that VASP's r²SCAN+rVV10 gave after the learned potential's quench.", "known_error": "It was about 4% under the measured density in 32 chalcogenide glasses and films.", "g_per_cm3": 5.32}, "thermal_conductivity": {"method": "Calculated by the harmonic theory of Allen and Feldman, in r²SCAN+rVV10 without spin, by our plane-wave PAW DFT code. That relaxed the cell's atoms again at its volume, to 0.003 eV/Å, and found its force constants by perturbation theory, at 300 eV and Γ. They were interpolated to 4×4×4 wavevectors. The long-ranged forces of the Born charges are left out in this cell, where the filled and empty levels at that k-point, which may be a defect's, lie within 0.5 eV, and the levels there are smeared by 0.05 eV. A mode's diffusivity sums its couplings to the others by the heat flux, and we gave that sum's delta function a Gaussian's standard deviation of 0.36 meV, which is four spacings of the lower half of the modes. The modes have Bose–Einstein statistics, and the structure is frozen at every temperature. Anharmonicity, the long free paths of sound waves, any electrons' heat and a film's interfaces are left out.", "known_error": "It usually reads low, and it failed its check on changes. For about 35 chalcogenide glasses and films at room temperature, it gave a median of about 0.75 of the measured value, and 0.6 to 1.15 for eight in ten. Most bulk selenides read about 0.7, as did Ge₂Sb₂Te₅, the best-measured film, while one laboratory's films and two Te-rich glasses mostly read high. It followed the changes among bulk Ge–Ga–Se glasses, but among like tellurides it did worse than assuming none. Other temperatures are unchecked, and many such glasses soften or crystallise below 600 K.", "at_300_k_w_per_m_k": 0.202, "along_x_y_and_z_at_300_k_w_per_m_k": [0.226, 0.194, 0.186], "by_temperature_w_per_m_k": {"100 K": 0.183, "150 K": 0.194, "200 K": 0.199, "250 K": 0.201, "300 K": 0.202, "400 K": 0.203, "500 K": 0.204, "600 K": 0.204}}, "notes_on_the_results": {"remarks": ["1 of the 6 melts showed Bragg peaks at first, and ended amorphous only when cooled again, faster."]}, "run_times": ["r²SCAN+rVV10 relaxation, perturbation theory and Allen–Feldman sums in our DFT code (100 atoms): 838 s on 16 vCPUs (AMD EPYC)."]}